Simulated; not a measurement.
{"formula": "PdAs2O6", "space_group": "P-31m", "property": "effective masses", "method": {"name": "r²SCAN without spin–orbit coupling or phonons, as the bare bands' conductivity masses, averaged over each edge's carriers at 300 K", "program": "The DFT code and BoltzTraP2 26.3.1"}, "notes": ["A carrier's mass is the harmonic mean over directions.", "The distance to the next band is the least at one k-point, among the states within 0.1 eV of the edge.", "The moments are held in their order, which a real crystal may have lost at 300 K. Another order, even of nearly the same energy, can halve or double a heavy mass.", "The remaining notes are on the crystal's structure and ground state.", "r²SCAN can choose the wrong magnetic order, or give one to a crystal that really has none."], "caution": "Some of these results are doubtful; see the notes after them.", "structure": {"cell": {"a": 4.842, "c": 4.688}, "sites": [["Pd", "1a", 0, 0, 0], ["As", "2d", "1/3", "2/3", 0.5], ["O", "6k", 0.3719, 0, 0.2838]], "relaxed_in": "r²SCAN", "starting_structure": "a calculated one from the Materials Project"}, "values": {"electron_mass_mₑ": 3.1, "electron_masses_by_direction_mₑ": {"in the ab plane": 2.9, "along c": 3.5}, "electron_density_of_states_mass_mₑ": 8.1, "effective_density_of_conduction_states_at_300_K_per_cm3": 5.7e+20, "distance_to_the_next_conduction_band_of_its_spin_eV": 0.14, "hole_mass_mₑ": 5.0, "hole_masses_by_direction_mₑ": {"in the ab plane": 6.5, "along c": 3.4}, "hole_density_of_states_mass_mₑ": 15, "effective_density_of_valence_states_at_300_K_per_cm3": 1.4e+21, "distance_to_the_next_valence_band_of_its_spin_eV": 0.0}, "ground_state": {"method": "r²SCAN", "program": "dft", "energy_above_hull_meV_per_atom": 0, "magnetic_order": "antiferromagnetic"}, "notes_on_the_results": {"notes": ["Two bands of one spin meet at the valence top.", "The gap of these bands, 1.91 eV, is well under HSE06's, 3.46, so their edges may be other states than the real ones, or have other shapes.", "The magnetic cell is twice as large as the crystal's primitive cell. That folds the bands, so the next band can be the same one, brought from another wavevector.", "The remaining notes are on the crystal's structure and ground state.", "Without a U, the gap in r²SCAN of a compound with moments on an open d shell can be several times too narrow."], "on_the_method": {"known_error": "We have no test on magnets or on bands as narrow as its electrons' and holes', whose masses depend strongly on the functional, and whose real carriers often hop as small polarons."}}, "run_times": {"this_property": ["r²SCAN single point with band energies, 6 runs (18 atoms, 256 k-points, spin-polarised): from 5 s (bands at 2 k-points) to 52 s (bands at 320 k-points) on 16 vCPUs, summing to 2.4 min.", "BoltzTraP2, band interpolation and Boltzmann transport (18 atoms, 10 bands, 400 irreducible k-points): 9 s on 4 vCPUs (Intel Xeon).", "Together these used 39 vCPU-minutes."]}}